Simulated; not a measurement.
{"property": "binding energies and charge levels of a defect pair", "host": "zinc-blende GaAs", "formula": "GaAs", "space_group": "F-43m", "defect": "Si on a site of Ga next to a vacancy of As", "symbol": "Si_Ga–v_As", "method": "The defects' values and the gaps are calculated by DFT, and not measured. The main ones are the hybrid HSE06's, with r²SCAN's beside them where those were obtained. The program is the DFT code (and for some runs version 0.2.0), a plane-wave PAW code, at 420 eV, with one mean-value k-point in each supercell. In every functional the cell is held at r²SCAN's lattice, and the host's sites and the distances between them are r²SCAN's. At each charge r²SCAN relaxed many starts in the small cell (sites, bonds made or broken, spins and random moves), and the best of those in the main cell. HSE06 then relaxed the best few at the charges that might be stable, with further starts where a carrier might settle on one atom. In the main cell the lowest states' energies add r²SCAN's change from that k-point to a 2×2×2 mesh. Charged cells have Kumagai and Oba's correction (Phys. Rev. B 89, 195205), by our own code, with the static permittivity. Band edges are the perfect crystal's in the same functional, a hybrid's from a coarse mesh plus r²SCAN's change to a fine one, and they aren't shifted to the measured gap. As a check of the size, r²SCAN's lowest structures were relaxed again in the large cell. There is no spin–orbit coupling, dispersion term or vibrational energy. Each run's spin is collinear and fixed. Open shells with no net spin were tried only on dangling bonds in a covalent crystal, or where some moments had turned over by themselves. Holes on separate anions were mostly tried only with parallel spins, so their net spin is undecided.", "known_error": "Against 60 measured levels of pairs, most of them in Si and none a deep one in an oxide, this method's HSE06 missed by 0.09 eV on average and by at most 0.42, so close levels or spins may be in the wrong order, and 14 of the 60 came out metastable or at or beyond a band's edge. Against 18 measured binding energies HSE06 missed by 0.21 eV on average and by at most 0.74, nearly always binding too strongly. Other functionals' values weren't checked against measurements. Levels in wide-gap oxides and nitrides are probably less sure, since they move with the share of exact exchange. The large cell moved about 95% of r²SCAN's levels and bindings by 0.09 eV or less, though it tends to move a layered host's further. Searching 61 defects again, with three times the random moves, found a lower state in HSE06 for 5 of them, by 0.2 to 0.5 eV, and at 7 of 183 stable charges.", "definitions": "The two parts are nearest neighbours of their kinds of site, and an interstitial lies beside its partner or on an atom beside it. A binding energy is the separate parts' energy less the pair's, so it's positive where they attract. At a fixed charge the parts share it in the cheapest way that their counted states allow, which may leave a hole (h⁺) or an electron (e⁻) to the crystal. At a given Fermi level each has its own stable charge, and electrons come and go at that level. A neutral defect is the lowest of its neutral state and its charged ones with their carriers given to the crystal, at the band's edge or self-trapped. Each charge has the lowest sites, shape and spin that were found for it, so a level may join states on unlike sites. Levels are thermodynamic. Stable charges, structures and unlabelled values are HSE06's. A level at or just beyond an edge is of a localised state, and may lie inside the real gap, above all where HSE06's is too narrow. Another functional's values are for the same charges, from its own valence band, and may lie outside its own gap. They're left out where no such state was obtained in it, or its lowest isn't counted. A state isn't counted if a carrier has over 30% of its weight spread on the far half of the atoms, so shallow, hydrogen-like levels are missing, and such a donor or acceptor shows as charged across the gap. Nor is one in which the host breaks down at an extreme charge, by joining its anions with more holes than the parts bring or by further atoms leaving their sites, though most that have a milder charge's shape do count, as do most pairs with v_O at +2. Such states weren't searched in full. A state's energy is its cell's less the perfect cell's, with its electrons exchanged at the valence band's top and no reservoir for its atoms. Its nearest atoms are in Å from its middle. An atom's moment is the spin in its share of the cell, which can be a neighbour's dangling bond's. A small v is a vacancy.", "notes_with_values_in_HSE06_unless_they_name_another_method": ["Some of these results are doubtful; see the notes after them."], "band_gap_eV": {"HSE06": 1.35, "r2SCAN": 0.96}, "binding_energies": {"at_fixed_charge": [{"reaction": "Si_Ga(+1) + v_As(+1) → Si_Ga–v_As(+2)", "binding_eV": {"HSE06": -0.11, "r2SCAN": -0.1, "r2SCAN_in_the_large_cell": -0.11}}, {"reaction": "Si_Ga(+1) + v_As(-1) → Si_Ga–v_As(0)", "binding_eV": {"HSE06": 0.39, "r2SCAN": 0.39, "r2SCAN_in_the_large_cell": 0.37}}, {"reaction": "Si_Ga(+1) + v_As(-1) + e⁻ → Si_Ga–v_As(-1)", "binding_eV": {"HSE06": 0.62}}], "by_fermi_level_in_HSE06": [{"fermi_level": "the valence band's top", "reaction": "Si_Ga(+1) + v_As(+3) + 2 e⁻ → Si_Ga–v_As(+2)", "binding_eV": {"HSE06": -0.25}}, {"fermi_level": "mid-gap", "reaction": "Si_Ga(+1) + v_As(+1) + 2 e⁻ → Si_Ga–v_As(0)", "binding_eV": {"HSE06": 0.18}}, {"fermi_level": "the conduction band's bottom", "reaction": "Si_Ga(+1) + v_As(-1) + e⁻ → Si_Ga–v_As(-1)", "doubt": "Undecided, since in HSE06 it would move by +0.9 eV with the rearranged states that aren't counted.", "binding_eV": {"HSE06": 0.62}}], "between_neutral_defects_in_HSE06": {"binding_eV": {"HSE06": 1.13}, "with_their_carriers_in_the_crystal": ["Si_Ga(+1)"]}}, "stable_charges_in_HSE06": [2, 0, -1], "charge_transition_levels": [{"transition": "(+2/0)", "above_valence_band_eV": {"HSE06": 0.53, "r2SCAN": 0.31, "r2SCAN_in_the_large_cell": 0.31}, "below_conduction_band_in_HSE06_eV": 0.82}, {"transition": "(0/-1)", "above_valence_band_eV": {"HSE06": 1.11, "r2SCAN": 0.85, "r2SCAN_in_the_large_cell": 0.85}, "below_conduction_band_in_HSE06_eV": 0.24}], "levels_of_metastable_charges_between": [{"transition": "(+2/+1)", "above_valence_band_eV": {"HSE06": 0.7, "r2SCAN": 0.42}, "below_conduction_band_in_HSE06_eV": 0.65}, {"transition": "(+1/0)", "above_valence_band_eV": {"HSE06": 0.36, "r2SCAN": 0.2}, "below_conduction_band_in_HSE06_eV": 0.99}], "levels_at_or_just_beyond_an_edge_in_HSE06": [{"transition": "(-1/-2)", "above_valence_band_eV": {"HSE06": 1.45, "r2SCAN": 1.19, "r2SCAN_in_the_large_cell": 1.16}, "below_conduction_band_in_HSE06_eV": -0.1}], "parts_alone": {"Si_Ga": {"stable_charges_in_HSE06": [1], "charge_transition_levels": []}, "v_As": {"stable_charges_in_HSE06": [3, 1, -1], "charge_transition_levels": [{"transition": "(+3/+1)", "above_valence_band_eV": {"HSE06": 0.07, "r2SCAN": -0.16, "r2SCAN_in_the_large_cell": -0.15}, "below_conduction_band_in_HSE06_eV": 1.28}, {"transition": "(+1/-1)", "above_valence_band_eV": {"HSE06": 0.78, "r2SCAN": 0.56, "r2SCAN_in_the_large_cell": 0.55}, "below_conduction_band_in_HSE06_eV": 0.57}], "levels_of_metastable_charges_between": [{"transition": "(+3/+2)", "above_valence_band_eV": {"HSE06": 0.24, "r2SCAN": -0.03, "r2SCAN_in_the_large_cell": -0.03}, "below_conduction_band_in_HSE06_eV": 1.11}, {"transition": "(+1/0)", "above_valence_band_eV": {"HSE06": 0.95, "r2SCAN": 0.68, "r2SCAN_in_the_large_cell": 0.68}, "below_conduction_band_in_HSE06_eV": 0.4}, {"transition": "(0/-1)", "above_valence_band_eV": {"HSE06": 0.61, "r2SCAN": 0.43, "r2SCAN_in_the_large_cell": 0.41}, "below_conduction_band_in_HSE06_eV": 0.74}]}}, "states": [{"method": "HSE06, with r²SCAN's change to the finer mesh in its energy", "charge": 3, "stable_for_fermi_levels_eV": null, "net_spin_μB": 1, "structure": "One Si lies on a 4-fold site of Ga, with 3 As at 2.37 Å. A 4-fold site of As is empty, 2.54 Å from the Si. Its largest moments, in μB, are 0.53 on Si.", "energy_eV": {"HSE06": 8008.147}, "of_which_Kumagai_Oba_correction_eV": 0.533}, {"method": "HSE06, with r²SCAN's change to the finer mesh in its energy", "charge": 2, "stable_for_fermi_levels_eV": [0.0, 0.53], "net_spin_μB": 0, "structure": "One Si lies 0.33 Å from a 4-fold site of Ga, with 3 As at 2.44 to 2.45 Å. A 4-fold site of As is empty, 2.12 Å from the Si.", "energy_eV": {"HSE06": 8007.693}, "of_which_Kumagai_Oba_correction_eV": 0.183, "nearest_atoms": ["Si -0.61 0.61 0.61", "As -2.15 2.15 -0.51", "As 0.52 2.15 2.15", "As -2.15 -0.52 2.15", "Ga -1.04 -2.24 -2.24", "Ga 2.24 1.04 -2.24", "Ga 2.27 -2.27 1.07"]}, {"method": "HSE06, with r²SCAN's change to the finer mesh in its energy", "charge": 1, "stable_for_fermi_levels_eV": null, "net_spin_μB": 1, "structure": "One Si lies on a 4-fold site of Ga, with 3 As at 2.39 Å. A 4-fold site of As is empty, 2.44 Å from the Si. Its largest moments, in μB, are 0.43 on Si.", "energy_eV": {"HSE06": 8008.391}, "of_which_Kumagai_Oba_correction_eV": 0.009}, {"method": "HSE06, with r²SCAN's change to the finer mesh in its energy", "charge": 0, "stable_for_fermi_levels_eV": [0.53, 1.11], "net_spin_μB": 0, "structure": "One Si lies on a 4-fold site of Ga, with 3 As at 2.44 to 2.46 Å. A 4-fold site of As is empty, 2.20 Å from the Si. Of the host's other atoms, these have drawn together: Ga–Ga from 4.01 to 2.77 Å.", "energy_eV": {"HSE06": 8008.747}, "of_which_Kumagai_Oba_correction_eV": 0, "nearest_atoms": ["Si 0.63 -0.65 0.63", "Ga 0.32 2.05 -1.63", "Ga -1.64 2.06 0.32", "As 2.17 -2.16 -0.51", "As -0.51 -2.16 2.17", "As 2.15 0.54 2.15", "Ga -2.26 -0.98 -2.26"], "next_state_found": {"method": "HSE06", "higher_by_eV": {"HSE06": 0.64}, "net_spin_μB": 0, "structure": "One Si lies between the sites, with 3 As at 2.46 to 2.85 Å and 2 Ga at 2.66 to 2.73 Å. A 4-fold site of As is empty, 1.53 Å from the Si. A 4-fold site of Ga is empty, 1.05 Å from the Si. The two empty sites are 2.45 Å apart."}}, {"method": "HSE06, with r²SCAN's change to the finer mesh in its energy", "charge": -1, "stable_for_fermi_levels_eV": [1.11, 1.35], "net_spin_μB": 1, "structure": "One Si lies on a 4-fold site of Ga, with 3 As at 2.45 to 2.47 Å. A 4-fold site of As is empty, 2.17 Å from the Si. Of the host's other atoms, these have drawn together: Ga–Ga from 4.01 to 2.72 Å. Its largest moments, in μB, are 0.38 on Ga.", "energy_eV": {"HSE06": 8009.858}, "of_which_Kumagai_Oba_correction_eV": 0.156, "nearest_atoms": ["Si 0.62 -0.65 0.62", "Ga -1.61 2.03 0.32", "Ga 0.32 2.03 -1.61", "Ga -1.89 -0.64 -1.88", "As 2.17 -2.17 -0.51", "As -0.51 -2.17 2.17", "As 2.16 0.53 2.16"]}, {"method": "HSE06, with r²SCAN's change to the finer mesh in its energy", "charge": -2, "stable_for_fermi_levels_eV": null, "net_spin_μB": 2, "structure": "One Si lies 0.36 Å from a 4-fold site of Ga, with 3 As at 2.47 to 2.48 Å. A 4-fold site of As is empty, 2.09 Å from the Si. Its largest moments, in μB, are 0.27 on Ga, 0.27 on Ga and 0.27 on Ga.", "energy_eV": {"HSE06": 8011.305}, "of_which_Kumagai_Oba_correction_eV": 0.472}], "search": {"charges_tried": [-4, -3, -2, -1, 0, 1, 2, 3, 4, 5, 6], "r2SCAN_relaxations_in_the_small_cell": 431, "r2SCAN_relaxations_in_the_main_cell": 105, "HSE06_relaxations": 19}, "host_crystal": {"lattice": "relaxed in r²SCAN", "primitive_cell_Å": ["2.8335 -2.8335 0.0000", "-2.8335 0.0000 -2.8333", "2.8335 2.8335 0.0000"], "atoms_Å": ["Ga 0.0000 0.0000 0.0000", "As 1.4167 -1.4167 -1.4167"], "static_permittivity_in_r2SCAN_xx_yy_zz": [13.6, 13.6, 13.6], "supercells": {"small": {"atoms": 64, "nearest_image_Å": 11.3}, "main": {"atoms": 216, "nearest_image_Å": 17.0, "matrix": [[3, 6, 3], [3, 0, 3], [3, 0, -3]], "k_point": [0.23, -0.23, -0.25]}, "large": {"atoms": 440, "nearest_image_Å": 23.7}}}, "notes_on_the_results": {"notes_with_values_in_HSE06_unless_they_name_another_method": ["Si_Ga–v_As(-1) is metastable: in r²SCAN the same atoms are 0.26 eV lower as another defect, which isn't counted and wasn't itself searched. There: One Ga lies on a 4-fold site of As, with 1 Si at 2.41 Å and 2 Ga at 2.45 Å. One Si lies on a 4-fold site of Ga, with 3 As at 2.39 to 2.42 Å and 1 Ga at 2.41 Å. A 4-fold site of Ga is empty, 2.54 Å from the Ga and 3.99 Å from the Si. Those two atoms are 2.41 Å apart. Its largest moments, in μB, are 0.11 on As and 0.11 on As.", "Si_Ga–v_As(-2) is metastable: in r²SCAN the same atoms are 1.04 eV lower as another defect, which isn't counted and wasn't itself searched. There: One Ga lies on a 4-fold site of As, with 1 Si at 2.41 Å and 2 Ga at 2.41 Å. One Si lies on a 4-fold site of Ga, with 3 As at 2.40 to 2.42 Å and 1 Ga at 2.41 Å. A 4-fold site of Ga is empty, 2.59 Å from the Ga and 3.98 Å from the Si. Those two atoms are 2.41 Å apart.", "Si_Ga–v_As(-2) is metastable: in HSE06 the same atoms are 0.99 eV lower as another defect, which isn't counted and wasn't itself searched. There: One Ga lies on a 4-fold site of As, with 1 Si at 2.42 Å and 2 Ga at 2.42 Å. One Si lies on a 4-fold site of Ga, with 3 As at 2.39 to 2.42 Å and 1 Ga at 2.42 Å. A 4-fold site of Ga is empty, 2.54 Å from the Ga and 3.98 Å from the Si. Those two atoms are 2.42 Å apart.", "In HSE06, for Fermi levels from 0.76 to 1.35 eV, the atoms of Si_Ga–v_As are lowest at the charge -2, by up to 0.95 eV, with an atom on or near another's site. That is taken as another defect and isn't counted, so the charges that are given as stable there are only metastable. There: One Ga lies on a 4-fold site of As, with 1 Si at 2.42 Å and 2 Ga at 2.42 Å. One Si lies on a 4-fold site of Ga, with 3 As at 2.39 to 2.42 Å and 1 Ga at 2.42 Å. A 4-fold site of Ga is empty, 2.54 Å from the Ga and 3.98 Å from the Si. Those two atoms are 2.42 Å apart.", "In r²SCAN, at some Fermi levels, the atoms of v_As are lower as another defect of charge -3, which isn't counted. There: One Ga lies on a 4-fold site of As, with 3 Ga at 2.39 to 2.40 Å. A 4-fold site of Ga is empty, 2.54 Å from the Ga."]}, "run_times": ["search of many r²SCAN relaxations, four at a time, in the small cell, 16 runs (63 to 64 atoms): 548 to 2,987 s each on 16 vCPUs (AMD EPYC, Intel Xeon).", "r²SCAN relaxation, in the main cell: 72 s on 32 vCPUs (AMD EPYC).", "r²SCAN relaxation, in the main cell, 105 runs: 7 to 32 s each on one H100.", "HSE06 band edges, in the primitive cell (2 atoms): 15 s on 32 vCPUs (AMD EPYC).", "r²SCAN band edges, in the primitive cell, 2 runs (2 atoms): 6 to 25 s each on 32 vCPUs (AMD EPYC).", "HSE06 relaxation, in the main cell, 20 runs: 16 to 762 s each on one H100.", "r²SCAN single point, in the main cell on 2×2×2 k-points: 273 s on 32 vCPUs (AMD EPYC).", "r²SCAN single point, in the main cell on 2×2×2 k-points, 16 runs: 11 to 21 s each on one H100.", "r²SCAN single point, in the main cell, 7 runs: 5 to 9 s each on one H100.", "r²SCAN relaxation, in the large cell, 5 runs: 14 to 38 s each on one H100."]}